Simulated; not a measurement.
{"formula": "C4H9CdCl3N2O", "space_group": "P2_1/c", "property": "refractive index and optical absorption", "method": {"name": "r²SCAN+rVV10 by independent particles, moved to HSE06's gap, without excitons, local fields, phonons or spin–orbit coupling", "program": "dft", "known_error": "In our tests on 54 crystals with direct gaps over 1.2 eV, it missed the refractive index measured below the gap by 3% on average, while Abbe numbers were about a quarter too high, and absorption near the edge was often only half the measured."}, "notes": ["Local fields would lower the index and the absorption most for light polarised perpendicular to its chains.", "The remaining notes are on the crystal's structure and ground state.", "The gap in r²SCAN+rVV10 is typically 20 to 30% too narrow, by our tests."], "values": {"refractive_index_at_long_wavelengths": 1.69, "electronic_permittivity": 2.86, "refractive_index_at_589_nm": 1.72, "refractive_index_at_589_nm_by_polarisation": {"along c": 1.67, "along b": 1.72, "perpendicular to the bc plane": 1.76}, "birefringence_at_long_wavelengths": 0.085, "birefringence_at_589_nm": 0.091, "abbe_number": 39, "onset_of_direct_absorption_at_1_per_μm_eV": 5.65, "onset_above_band_gap_eV": 0.23, "onset_of_direct_absorption_at_10_per_μm_eV": 5.68, "direct_absorption_at_589_nm_per_μm": 0, "efficiency_of_an_ideal_solar_cell_0.5_μm_thick_by_direct_absorption_percent": 0.0}, "structure": {"cell": {"a": 8.979, "b": 14.463, "c": 7.366, "beta": 94.38}, "sites": [["N", "4e", 0.0583, 0.0501, 0.2074], ["N", "4e", 0.1462, 0.0191, 0.7473], ["H", "4e", 0.0242, 0.6437, 0.9484], ["H", "4e", 0.0331, 0.6751, 0.4119], ["H", "4e", 0.1128, 0.6562, 0.7434], ["H", "4e", 0.1708, 0.0621, 0.2032], ["H", "4e", 0.1945, 0.585, 0.9168], ["H", "4e", 0.2224, 0.0662, 0.7067], ["H", "4e", 0.2999, 0.5846, 0.3554], ["H", "4e", 0.4076, 0.0863, 0.4891], ["H", "4e", 0.4765, 0.0624, 0.6854], ["Cd", "4e", 0.4201, 0.2364, 0.1574], ["C", "4e", 0.0023, 0.5276, 0.7729], ["C", "4e", 0.0554, 0.6085, 0.355], ["C", "4e", 0.088, 0.6074, 0.8502], ["C", "4e", 0.1852, 0.5645, 0.3265], ["O", "4e", 0.4008, 0.1005, 0.6186], ["Cl", "4e", 0.2112, 0.2411, 0.89], ["Cl", "4e", 0.3787, 0.7376, 0.5783], ["Cl", "4e", 0.406, 0.0568, 0.2002]], "relaxed_in": "r²SCAN+rVV10", "starting_structure": "a measured one from the Crystallography Open Database"}, "ground_state": {"method": "r²SCAN+rVV10", "program": "dft", "energy_above_hull_meV_per_atom": 119, "magnetic_order": "none"}, "notes_on_the_results": {"notes": ["Every transition is moved up by 0.83 eV, which makes the least direct gap 5.56 eV, as in HSE06. The band gap in HSE06 is 5.42 eV, and without phonons nothing is absorbed between the two.", "The transition across r²SCAN+rVV10's least direct gap, at Γ, is forbidden or nearly so: its Kane energy 2|p|²/m is under 0.01 eV. The first transition at that point whose mean Kane energy is 1 eV or more lies 0.42 eV higher.", "Some polarisation reaches 1 per μm at 5.65 eV, and at 5.96 eV all of them do, a spread of 0.31 eV. The first polarisation lies along b and the last at 38° from a, 90° apart.", "Up to 13 eV, the mean ε₂, smoothed by 0.1 eV, has peaks of 1.3 at 5.8 eV, 3.2 at 6.9 eV and 3.4 at 8.4 eV.", "The onsets share the error of HSE06's gap. In our tests on crystals other than halides to which it gave 4 to 6 eV, HSE06 missed 14 measured band gaps by 0.4 eV on average, nearly always too narrow, and 28 edges of absorption by as much, either way.", "The remaining notes are on the crystal's structure and ground state.", "Its volume ends 5% smaller than in the measured structure from which it began. The calculation leaves out thermal and zero-point expansion."]}, "run_times": {"this_property": ["HSE06 single point with band energies (80 atoms, 6 k-points, bands at 8 k-points): 51 s on 32 vCPUs (AMD EPYC).", "r²SCAN+rVV10 single point with independent-particle optics (80 atoms, 24 k-points, 379 bands, k·p interpolation between the k-points): 79 s on 16 vCPUs (AMD EPYC).", "r²SCAN+rVV10 single point with independent-particle optics (80 atoms, 24 k-points, 1 k-point for the optics, 139 empty bands): 59 s on 16 vCPUs (AMD EPYC).", "Together these used 64 vCPU-minutes."]}}